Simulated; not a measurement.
{"formula": "SrCuBi2", "space_group": "I4/mmm", "property": "optical response and colour of a metal", "method": {"name": "r²SCAN+rVV10", "program": "dft", "known_error": "In our tests on 21 metals, its reflectance near 633 nm missed the measured one by 4 percentage points in the median, but by 19 to 28 in copper, TiN and AuAl₂, and in an earlier test by 38 in VN."}, "notes": ["The spectrum is that of independent particles, without local fields or spin–orbit coupling. The free electrons' damping isn't calculated, but taken as 0.1 eV. The transitions between bands are smeared by 0.1 eV, and their lifetimes, which would smooth peaks and dips, are left out.", "A reflectance is a flat surface's at normal incidence, and the colour is that of its mirror reflection in daylight. They and ε are means over polarisations. The film is free-standing and has that mean ε, and the sunlight is AM1.5G. The sphere is far smaller than the wavelength, and a value for a range is a mean over photon energy. The dip is the lowest clear local minimum from 390 to 750 nm, and its place is only rough.", "r²SCAN+rVV10 puts the filled d bands of Cu too high, so any transitions from them begin too low, in a true metal by some tenths of an eV.", "The lowest plasmon is taken as the first energy at which ε₁ rises through zero with an ε₂ under 2, or under 5 if that zero is sharp. The strongest peak of energy loss can lie far higher. Over 8 eV ε₁ often grazes zero, so the plasmon can be many eV wide, and another zero could have counted. Its energy hasn't been tested against measurement."], "structure": {"cell": {"a": 4.58, "c": 21.053}, "sites": [["Sr", "4e", 0, 0, 0.1302], ["Cu", "4d", 0, 0.5, 0.25], ["Bi", "4c", 0, 0.5, 0], ["Bi", "4e", 0, 0, 0.3187]], "relaxed_in": "r²SCAN+rVV10", "starting_structure": "a calculated one from the Open Quantum Materials Database"}, "values": {"unscreened_plasma_energy_of_free_electrons_eV": 5.06, "least_unscreened_plasma_energy_over_polarisations_eV": 2.37, "polarisation_of_plasmon_and_onset": "across c", "lowest_plasmon_eV": 13.01, "interband_onset_eV": null, "reflectance_percent": {"450 nm": 37, "550 nm": 31, "633 nm": 54, "650 nm": 57}, "permittivity_at_633_nm": {"ε1": -0.94, "ε2": 3.5}, "dip_in_reflectance": {"wavelength_nm": 520, "reflectance_percent": 26}, "interband_ε2": {"0.5 eV": 46, "0.75 eV": 37, "1 eV": 15, "1.25 eV": 5.3, "1.5 eV": 3.2, "2 eV": 3.3, "3 eV": 13, "5 eV": 6.6}, "plasmonic_quality_−ε1/ε2_at_633_nm": 0.27, "colour_CIELAB": {"L*": 66, "a*": 23, "b*": -1, "C*": 23}, "sunlight_absorbed_by_an_opaque_piece_percent": 41, "daylight_through_a_10_nm_film_percent": 61, "width_of_hyperbolic_range_eV": 0.48, "absorption_of_a_small_sphere_in_water_um2_per_um3": {"400 to 700 nm": 21, "700 to 1350 nm": 6.2}, "mean_interband_ε2_from_800_to_2500_nm": 20}, "ground_state": {"method": "r²SCAN+rVV10", "program": "dft", "energy_above_hull_meV_per_atom": 91, "magnetic_order": "none"}, "notes_on_the_results": {"notes": ["The free electrons' plasma energy is 5.06 eV (6.0 across c and 2.4 along c). The plasmon is given for light polarised across c, where the crystal conducts best. That polarisation's ε₁ first rises through zero at 2.28 eV, but with an ε₂ of 4.0 that is too damped to count as a plasmon. With such a loss a zero counts only if its width is under a fifth of its energy, and this one's width is 0.46 eV. The lowest zero that is sharp, or has little loss, is the plasmon at 13.01 eV.", "Up to 8 eV, the mean ε₂ of the transitions between bands has a local peak of 13 at 3.0 eV. For light polarised across c, the ε₂ of the transitions between bands is already over 1 at 0.3 eV, the lowest energy that is looked at, so no onset is given. A clear window, in which it stays under 1 just above the plasmon, is looked for only where the plasmon lies under 5 eV.", "At 633 nm, by axis, ε is −5.6 + 3.6i across c and 8.4 + 3.3i along c. Depending on the polarisation, it reflects 68% across c and 26% along c, a contrast of 42 points.", "Between 0.5 and 5 eV, a small sphere of it in water absorbs with its most prominent peak at 2.08 eV, where its cross-section for each volume is 43 μm² per μm³ and ε is −3.3 + 3.6i for the polarisation that absorbs most. By 5 eV that cross-section has risen further, to 82. The sphere's plasmon needs ε₁ near −3.5 and a small ε₂.", "From 1.58 eV to 2.06 eV the crystal is hyperbolic: ε₁ is negative for one polarisation and positive for another, and in both larger in size than ε₂. The loss matters least at 1.80 eV, where ε is −8.9 + 3.6i across c and 6.3 + 2.6i along c. Its lower end is set by the positive ε₁, and just beyond it ε is 2.9 + 2.9i along c. Its upper end is set by the negative ε₁, and just beyond it ε is −3.5 + 3.6i across c."]}, "run_times": {"this_property": ["r²SCAN+rVV10 single point with independent-particle optics (8 atoms, 256 k-points, 128-point k-mesh for the optics, 131 bands, k·p interpolation between the k-points): 2.5 min on 4 vCPUs (Intel Xeon)."]}}